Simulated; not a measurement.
{"formula": "ZrSnSeS3", "space_group": "Pmn2_1", "property": "band gap under pressure", "method": {"name": "r²SCAN+rVV10, from cells of slightly less and more volume with the shape and atoms relaxed, at 0 K", "program": "dft", "known_error": "In our tests of r²SCAN on nine mostly stiff crystals without moments, the gap's dE/d ln V was on average 1.0 eV from the measured one and its dE/dP 7 meV per GPa, though a soft crystal's error per GPa can be many times that."}, "notes": ["Its molecules, chains or layers are only weakly bound to one another, so the modulus, and any slope per GPa, is rough.", "The slopes leave out spin–orbit coupling, which can change them."], "caution": "The crystal's structure or ground state is in some doubt; see the notes after the results.", "values": {"gap_slope_with_pressure_meV_per_GPa": -103, "gap_slope_with_log_volume_eV": 2.66, "least_direct_gap_slope_with_log_volume_eV": 3.12, "hydrostatic_bulk_modulus_GPa": 25.9}, "structure": {"cell": {"a": 3.697, "b": 6.5, "c": 12.033}, "sites": [["Zr", "2a", 0, 0.0896, 0], ["Sn", "2a", 0, 0.4218, 0.4836], ["Se", "2a", 0, 0.7507, 0.8563], ["S", "2a", 0, 0.0858, 0.611], ["S", "2a", 0, 0.4298, 0.1096], ["S", "2a", 0, 0.7633, 0.3734]], "relaxed_in": "r²SCAN+rVV10", "starting_structure": "a calculated one from the Open Quantum Materials Database"}, "ground_state": {"method": "r²SCAN+rVV10", "program": "dft", "energy_above_hull_meV_per_atom": 78, "band_gap_eV": 0.34, "band_gap_with_spin_orbit_eV": 0.31, "magnetic_order": "none"}, "notes_on_the_results": {"notes": ["With 1% less and more volume (steps of 0.01 in ln V), and the shape and atoms relaxed, the pressure changes by +0.27 and −0.24 GPa, which is a bulk modulus of 25.9 GPa. Each 1% of volume changes a by 0.10%, b by 0.13% and c by 0.77%.", "The r²SCAN+rVV10 gap changes by −27 meV when squeezed and by +26 meV when stretched, so dE/d ln V is 2.66 eV and dE/dP is −102.7 meV per GPa.", "The least direct gap changes by −32 meV when squeezed and by +31 meV when stretched, so its dE/d ln V is 3.12 eV and its dE/dP is −120.5 meV per GPa.", "The remaining notes are on the crystal's structure and ground state.", "In r²SCAN+rVV10, a gap as narrow as this crystal's is often half the real one, or less."]}, "run_times": {"this_property": ["r²SCAN+rVV10 relaxation in a fixed cell, 6 runs (12 atoms, 150 k-points): from 10 s (1 step) to 37 s (6 steps) on 16 vCPUs, summing to 2.7 min.", "r²SCAN+rVV10 single point with band energies, 3 runs (12 atoms, 80 k-points, bands at 24 k-points): 13 to 28 s each on 4 vCPUs, summing to 69 s.", "Together these used 48 vCPU-minutes."]}}